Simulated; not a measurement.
{"formula": "YPaSe4", "space_group": "C2/m", "property": "refractive index and optical absorption", "method": {"name": "r²SCAN+rVV10 by independent particles, moved to HSE06's gap, without excitons, local fields, phonons or spin–orbit coupling", "program": "dft", "known_error": "In our tests on 54 crystals with direct gaps over 1.2 eV, it missed the refractive index measured below the gap by 3% on average, while Abbe numbers were about a quarter too high, and absorption near the edge was often only half the measured."}, "notes": ["Local fields would lower the index and the absorption most for light polarised perpendicular to its layers. In our tests on four layered semiconductors, that index less the one within the layers was 0.2 to 0.6 too high, so a large birefringence may be half the real one, and a small one many times too small or of the wrong sign. If p, d or f levels of Pa form a band edge, spin–orbit coupling mixes them, which can brighten a weak or forbidden transition, though not one that parity forbids, and can shrink the spread between polarisations. r²SCAN+rVV10 misplaces the f levels of Pa, so the transitions from or to them are unreliable.", "The onsets share the error of HSE06's gap. In our three tests on gaps that end in an empty f level, HSE06 without spin–orbit coupling lay 0 to 1.1 eV above the measured optical gap.", "Coordinates of k are in the reciprocal axes of the conventional cell.", "The remaining notes are on the crystal's structure and ground state.", "Few compounds of Pa have been made, so a missing competing phase is likelier than usual.", "The gap in r²SCAN+rVV10 is typically 20 to 30% too narrow, by our tests.", "With spin–orbit coupling a gap in r²SCAN+rVV10 is usually too narrow, so it needn't be nearer the real one than the gap without."], "caution": "Some of these results are doubtful; see the notes after them.", "values": {"refractive_index_at_long_wavelengths": 2.57, "electronic_permittivity": 6.62, "refractive_index_at_589_nm": 2.87, "refractive_index_at_589_nm_by_polarisation": {"nearly perpendicular to the bc plane": 2.53, "along b": 3.01, "at 6° from c": 3.05}, "birefringence_at_long_wavelengths": 0.346, "birefringence_at_589_nm": 0.52, "abbe_number": null, "onset_of_direct_absorption_at_1_per_μm_eV": 2.27, "onset_above_band_gap_eV": 0.36, "onset_of_direct_absorption_at_10_per_μm_eV": 2.8, "direct_absorption_at_589_nm_per_μm": 0, "efficiency_of_an_ideal_solar_cell_0.5_μm_thick_by_direct_absorption_percent": 14.2}, "structure": {"cell": {"a": 14.247, "b": 4.159, "c": 7.065, "beta": 120.23}, "sites": [["Y", "2a", 0, 0, 0], ["Pa", "2d", 0, 0.5, 0.5], ["Se", "4i", 0.1242, 0, 0.7816], ["Se", "4i", 0.3779, 0, 0.6989]], "relaxed_in": "r²SCAN+rVV10", "starting_structure": "a calculated one from the Alexandria database"}, "ground_state": {"method": "r²SCAN+rVV10", "program": "dft", "energy_above_hull_meV_per_atom": 25, "magnetic_order": "none"}, "notes_on_the_results": {"notes": ["Every transition is moved up by 0.81 eV, which makes the least direct gap 2.01 eV, as in HSE06. The band gap in HSE06 is 1.92 eV, and without phonons nothing is absorbed between the two.", "The transition across r²SCAN+rVV10's least direct gap, at the zone-boundary point k = (1, 0, −0.5), is forbidden or nearly so: its Kane energy 2|p|²/m is under 0.01 eV. The first transition at that point whose mean Kane energy is 1 eV or more lies 2.60 eV higher.", "Some polarisation reaches 1 per μm at 2.21 eV, and at 2.63 eV all of them do, a spread of 0.42 eV. The first polarisation lies along b and the last nearly perpendicular to the bc plane, 90° apart.", "Up to 9 eV, the mean ε₂, smoothed by 0.1 eV, has peaks of 7.1 at 3.5 eV, 7.7 at 4.3 eV, 7.1 at 7.0 eV and 6.2 at 8.1 eV.", "The mean index rises by 0.3139 from 656 to 486 nm, for an Abbe number of 6.0, which doesn't count, since the crystal absorbs at or near those wavelengths.", "Sunlight (AM1.5G) offers 16.5 mA/cm² above the band gap of 1.92 eV, of which a film 500 nm thick on a mirror, with no reflection at its front, absorbs 9.6 by direct transitions. With only the radiative loss of a perfect absorber with that gap, a film's efficiency would be 14.2%.", "Spin–orbit coupling, which is left out, narrows the least direct gap by 0.08 eV, and may move the onsets by as much.", "The remaining notes are on the crystal's structure and ground state.", "The crystal lies 25 meV per atom above another structure of this formula, one from our own calculations in space group P-1."]}, "run_times": {"this_property": ["HSE06 single point with band energies (6 atoms, 108 k-points, bands at 5 k-points): 1.7 min on 16 vCPUs (AMD EPYC).", "r²SCAN+rVV10 single point with independent-particle optics (6 atoms, 96 k-points, 48-point k-mesh for the optics, 94 bands, k·p interpolation between the k-points): 66 s on 4 vCPUs (Intel Xeon).", "r²SCAN+rVV10 single point with independent-particle optics (6 atoms, 96 k-points, 1 k-point for the optics, 28 empty bands): 22 s on 4 vCPUs (AMD EPYC).", "Together these used 34 vCPU-minutes."]}}